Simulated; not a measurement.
{"formula": "Ta5W4Fe", "space_group": "P4/mmm", "property": "magnetocrystalline anisotropy and orbital moments", "method": {"name": "r²SCAN with spin–orbit coupling, in the projected form, by second variation, summed by tetrahedra", "program": "dft", "known_error": "On 20 ferromagnetic metals in our tests, given their measured structures and orders, it had the measured easy direction for 16 and the anisotropy constant within a factor of two for 10, but another order can reverse its sign. r²SCAN has no unique form for spins that can tilt. On 60 random magnets with small cells, in the DFT code but with smearing, older PAW data and coarser k-meshes, the spin–orbit part in its multicollinear form, which we trust less, differed from the projected form's by a median of 21%, and had the other sign for 6. In the projected form, second variation came within 10% of self-consistent runs for 56 of the 58 of those that had both."}, "notes": ["With so heavy an element, second variation can be a third off a self-consistent result.", "The anisotropy is for 0 K, and includes the dipolar energy. We haven't tested the orbital moments against measurements.", "An element's sites are numbered as they come in the structure.", "The remaining notes are on the crystal's structure and ground state.", "r²SCAN puts the magnetic metals Cr, Fe and Co too low in energy beside many of their compounds, so one that has been made can seem unstable, most of all where that element is among its competing phases.", "r²SCAN can give a metal moments that are too large, or that the real one lacks, and can choose the wrong order."], "caution": "The crystal's structure or ground state is in some doubt; see the notes after the results.", "values": {"anisotropy_constant_MJ_per_m3": 2.37, "anisotropy_energy_meV_per_magnetic_atom": 2.4, "easy_axis": "c", "direction_is_clear_of_the_k_point_error": true, "orbital_moments_μB": {"spins along c": {"Ta2": -0.003, "Ta3": -0.012, "W2": -0.01, "Fe": 0.082}, "spins along a": {"Ta2": -0.005, "Ta3": -0.033, "W2": -0.005, "Fe": 0.082}}}, "structure": {"cell": {"a": 3.207, "c": 15.907}, "sites": [["Ta", "1a", 0, 0, 0], ["Ta", "2g", 0, 0, 0.2041], ["Ta", "2g", 0, 0, 0.4059], ["W", "2h", 0.5, 0.5, 0.1016], ["W", "2h", 0.5, 0.5, 0.3056], ["Fe", "1d", 0.5, 0.5, 0.5]], "relaxed_in": "r²SCAN", "starting_structure": "a calculated one from the Alexandria database"}, "ground_state": {"method": "r²SCAN", "program": "dft", "energy_above_hull_meV_per_atom": 23, "magnetic_order": "antiferromagnetic", "kind_of_order_is_decided_in_this_method": false}, "notes_on_the_results": {"notes": ["In the calculated order, spins are parallel out to 14.34 Å, and opposed in all of the Fe–Fe pairs at 15.91 Å and in none at 16.03 Å. The real crystal's pattern can be another.", "Spin–orbit coupling is added to the collinear state by second variation. In r²SCAN the spin moments within atomic spheres are Ta3 ±0.24, Fe ±1.75 μB.", "The easy axis is c. Spins at right angles to it, along a, cost 2.42 meV per magnetic atom more, so K = 2.37 MJ/m³, to within about 0.10 from the k-points and how they are summed.", "In meV per magnetic atom, the energy along a less that along c is made of +2.22 from spin–orbit coupling in second variation with smearing, +0.21 from removing the smearing and −0.01 from the dipolar fields between the atoms (without a sample's shape). Half the change in each element's spin–orbit energy is Ta +1.97, W −0.07, Fe +0.00. That splits what two elements cause together equally between them, and would add up to the first part if second order were exact.", "Orbital moments are means over a site's atoms, projected on orthogonalised (Löwdin) atomic orbitals, in second variation, and positive where parallel to the atom's spin.", "The dipolar part is summed over the spin density of the run without spin–orbit coupling. It leaves out each atom's field on itself, taking an atom to be all the points that lie nearest to it.", "In its projected form, r²SCAN sees the spin density only along the direction that is being tested, so a tilt of the spins away from that direction has no exchange field.", "The finest k-mesh has 1,296 points. The directions' energies are summed on it by tetrahedra, which have no smearing but converge more slowly with the k-mesh. The density, the spin and orbital moments and the elements' shares have a Gaussian smearing of 0.1 eV. The PAW data and the cutoff, of 561 eV, are the defaults of the DFT code.", "The remaining notes are on the crystal's structure and ground state.", "The magnetic order is undecided, since the lowest states are too close to rank with confidence."]}, "run_times": {"this_property": ["r²SCAN single point (20 atoms, 162 k-points, spin-polarised): 2.4 min on 8 vCPUs (Intel Xeon).", "NumPy and SciPy, dipolar sum over the spin density: 16 s on 8 vCPUs (Intel Xeon).", "r²SCAN single point with force-theorem magnetic anisotropy, continued from the converged state, 2 runs (20 atoms, 162 k-points, spin-polarised): 7.6 min and 24 min (1,296-point k-mesh for the non-self-consistent bands) on 8 vCPUs (Intel Xeon).", "Together these used 4.6 vCPU-hours."]}}